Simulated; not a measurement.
{"material": "amorphous In₄₇Zn₃₀Al₁₂Sn₁₁ oxide", "family": "amorphous oxide semiconductors", "design": {"base": "In", "second": "Al", "second_percent": 12, "third": "Sn", "third_percent": 11, "fourth": "Zn", "fourth_percent": 30}, "nominal_atomic_percent": {"Al": 4.99, "In": 19.54, "O": 58.42, "Sn": 4.57, "Zn": 12.47}, "method": "One cell of this glass, which learned potentials quenched from the melt and DFT then relaxed. One cell's values scatter about the glass's. Springs kept the hot anions from pairing. So fast a quench leaves more disorder than a real glass has, and the composition may really crystallise or unmix. VASP then calculated the cells in r²SCAN+rVV10 at one k-point, without spin. A cell counts as relaxed if no force is over 0.15 eV/Å. A learned potential proposes how the ions follow a strain or a field, and directions in which it slides are pinned. That can leave one cell's modulus a fifth too high. The moduli are Voigt's averages, an upper bound. Neighbours are counted within 1.32 times the cation's usual distance to its three nearest anions, and their means are over the cations. The mean bond length averages each kind of bond's median. The formation energy is from the elements' crystals and molecules, whose runs had their own cutoff and k-meshes, with no correction. The electrons' responses are plain r²SCAN's. The spectrum is of independent electrons on a finer mesh, with the empty bands raised by HSE06's shift. Tauc's line is fitted where α is 30,000 to 200,000 per cm, and no gap is given where it ends well below the cells' lowest transitions. The index is at 633 nm, from ε∞ in a finite field, with that spectrum's dispersion.", "check_against_measurements": {"summary": "Against measurements on dense films and bulk glasses of oxides and oxynitrides, this method's mean error, and its root-mean-square error in a change, were: density 1% low and 5% (45 cases); Young's modulus 18% low and 21% (29 cases); index 1% high and 3% (34 cases); dielectric constant κ 3% low and 37% (76 cases); Tauc gap 13% low and 23% (31 cases, and 1 with no value). Over amorphous materials of all sorts, they were 1% high and 2% for 50 bond lengths, and 1% high and 13% for 53 coordination numbers. No formation energy or thermal conductivity was compared.", "properties": {"density": {"bar": "met", "least_change_taken_as_resolved": "12%"}, "Young's modulus": {"bar": "missed, with an error in a change of 21% (23% among films), against a bar of 11% and 64% for predicting no change", "least_change_taken_as_resolved": "26%"}, "refractive index": {"bar": "missed, with an error in a change of 4.1% among films, against a bar of 3.5% and 19% for predicting no change", "least_change_taken_as_resolved": "7%"}, "dielectric constant κ": {"bar": "missed, with an error in a change of 37% (45% among films), against a bar of 15% and 90% for predicting no change", "least_change_taken_as_resolved": "57%"}, "mean bond length": {"bar": "missed, with an error in a change of 2.7% among films, against a bar of 2% and 22% for predicting no change", "least_change_taken_as_resolved": "4%"}, "mean coordination number": {"bar": "missed, with an error in a change of 13% (15% among films), against a bar of 10% and 69% for predicting no change", "least_change_taken_as_resolved": "17%"}}}, "atoms_in_the_cell": {"Al": 5, "In": 19, "O": 57, "Sn": 4, "Zn": 13}, "density_g_per_cm3": 6.018, "youngs_modulus_gpa": 99.748, "mean_coordination": 5.073, "mean_bond_length_angstrom": 2.061, "formation_energy_ev_per_atom": -1.892, "bulk_modulus_gpa": 114.554, "shear_modulus_gpa": 36.811, "failures": [], "structure_from_the_learned_potential": {"cubic_cell_side_angstrom": 10.815, "positions_angstrom": {"Al": [[8.718, 7.609, 2.554], [1.213, 8.889, 6.112], [9.321, 9.685, 7.525], [5.847, 10.514, 9.738], [4.232, 1.552, 7.858]], "In": [[10.466, 0.672, 4.72], [0.748, 0.885, 8.108], [6.562, 4.121, 8.576], [9.866, 3.719, 2.884], [2.491, 2.905, 2.572], [8.237, 7.054, 8.131], [3.877, 0.102, 4.801], [0.19, 0.696, 1.366], [2.491, 5.931, 7.846], [2.158, 3.141, 6.272], [7.502, 5.037, 4.05], [7.093, 2.09, 5.908], [9.836, 4.015, 6.574], [4.316, 5.173, 0.618], [7.194, 10.234, 3.965], [1.31, 8.799, 3.052], [1.739, 5.81, 4.599], [1.789, 3.221, 9.952], [3.023, 7.849, 0.444]], "O": [[6.126, 8.778, 9.742], [8.434, 0.758, 4.976], [5.727, 6.154, 4.322], [2.217, 7.002, 2.39], [1.777, 10.152, 7.34], [8.172, 9.077, 1.228], [4.823, 8.293, 7.052], [9.301, 1.476, 0.571], [8.235, 8.466, 4.026], [9.986, 4.732, 0.943], [5.551, 2.665, 7.605], [10.661, 10.259, 2.99], [5.225, 9.394, 3.45], [7.81, 8.904, 7.159], [2.999, 9.161, 9.639], [0.673, 7.608, 4.827], [3.444, 5.863, 5.929], [0.016, 2.658, 9.036], [6.155, 3.377, 4.554], [10.372, 9.633, 6.099], [9.204, 6.114, 3.599], [0.874, 4.787, 2.981], [4.722, 0.214, 0.184], [5.891, 0.256, 5.536], [2.242, 4.574, 0.643], [6.669, 0.783, 2.381], [3.388, 1.481, 6.334], [3.742, 6.363, 9.587], [2.728, 3.912, 8.216], [9.067, 6.044, 6.57], [7.393, 6.586, 1.837], [8.289, 6.689, 10.167], [0.361, 2.072, 3.077], [2.865, 1.457, 9.067], [2.794, 3.815, 4.43], [2.573, 9.708, 1.509], [8.246, 2.945, 7.481], [9.475, 0.474, 8.156], [10.329, 7.651, 1.717], [3.781, 1.262, 3.113], [6.326, 6.045, 7.74], [2.284, 9.6, 4.802], [1.609, 7.709, 7.446], [1.985, 1.804, 0.792], [5.003, 10.808, 8.213], [1.158, 7.084, 10.485], [4.52, 3.866, 2.251], [0.9, 4.857, 6.371], [4.836, 7.173, 1.23], [6.086, 4.832, 10.515], [8.221, 3.737, 9.839], [0.753, 10.624, 10.212], [0.374, 1.988, 6.24], [9.842, 8.565, 8.835], [8.918, 3.569, 4.768], [7.262, 0.701, 9.905], [7.725, 3.816, 2.208]], "Sn": [[0.719, 5.986, 1.323], [7.975, 5.024, 0.562], [8.883, 1.916, 9.425], [2.742, 0.096, 10.642]], "Zn": [[5.205, 7.342, 8.844], [5.2, 6.653, 6.127], [9.528, 8.239, 10.761], [6.083, 2.631, 2.622], [7.869, 0.196, 0.959], [6.722, 7.851, 0.468], [6.141, 9.717, 6.903], [4.791, 10.763, 2.082], [4.568, 4.477, 4.299], [5.361, 7.543, 3.049], [9.526, 7.344, 5.161], [3.44, 9.366, 7.77], [0.999, 8.595, 9.134]]}}, "structure_relaxed_by_dft": {"cubic_cell_side_angstrom": 10.79, "positions_angstrom": {"Al": [[8.702, 7.599, 2.551], [1.208, 8.866, 6.091], [9.293, 9.666, 7.497], [5.832, 10.494, 9.713], [4.217, 1.549, 7.839]], "In": [[10.447, 0.672, 4.71], [0.747, 0.888, 8.085], [6.549, 4.112, 8.554], [9.846, 3.699, 2.876], [2.492, 2.891, 2.565], [8.205, 7.039, 8.119], [3.864, 0.096, 4.797], [0.19, 0.684, 1.371], [2.472, 5.915, 7.835], [2.157, 3.138, 6.259], [7.494, 5.034, 4.049], [7.075, 2.084, 5.89], [9.817, 3.999, 6.57], [4.31, 5.156, 0.621], [7.174, 10.205, 3.958], [1.302, 8.773, 3.037], [1.738, 5.798, 4.585], [1.773, 3.224, 9.936], [3.018, 7.827, 0.435]], "O": [[6.122, 8.763, 9.71], [8.417, 0.753, 4.967], [5.715, 6.137, 4.311], [2.231, 6.979, 2.381], [1.77, 10.131, 7.316], [8.161, 9.055, 1.234], [4.814, 8.276, 7.024], [9.289, 1.481, 0.572], [8.209, 8.44, 4.03], [9.969, 4.716, 0.928], [5.534, 2.658, 7.586], [10.622, 10.225, 2.99], [5.203, 9.368, 3.449], [7.79, 8.873, 7.127], [2.997, 9.141, 9.616], [0.674, 7.591, 4.812], [3.436, 5.839, 5.92], [0.009, 2.665, 9.007], [6.144, 3.377, 4.55], [10.347, 9.608, 6.079], [9.198, 6.101, 3.584], [0.868, 4.774, 2.977], [4.709, 0.226, 0.18], [5.874, 0.266, 5.521], [2.239, 4.562, 0.651], [6.654, 0.781, 2.383], [3.372, 1.474, 6.318], [3.73, 6.345, 9.571], [2.72, 3.903, 8.207], [9.033, 6.02, 6.562], [7.372, 6.566, 1.85], [8.265, 6.685, 10.156], [0.371, 2.057, 3.073], [2.855, 1.454, 9.044], [2.782, 3.798, 4.417], [2.56, 9.687, 1.502], [8.221, 2.932, 7.462], [9.45, 0.474, 8.134], [10.316, 7.639, 1.715], [3.753, 1.246, 3.108], [6.31, 6.031, 7.724], [2.266, 9.584, 4.783], [1.614, 7.694, 7.421], [1.977, 1.8, 0.786], [4.984, 10.779, 8.193], [1.147, 7.059, 10.445], [4.51, 3.849, 2.242], [0.897, 4.855, 6.362], [4.836, 7.163, 1.209], [6.069, 4.794, 10.497], [8.224, 3.746, 9.808], [0.739, 10.593, 10.183], [0.373, 1.984, 6.223], [9.813, 8.547, 8.808], [8.908, 3.558, 4.762], [7.243, 0.71, 9.879], [7.709, 3.805, 2.204]], "Sn": [[0.717, 5.967, 1.319], [7.956, 5.011, 0.562], [8.863, 1.92, 9.403], [2.731, 0.099, 10.616]], "Zn": [[5.186, 7.329, 8.819], [5.192, 6.634, 6.109], [9.526, 8.237, 10.733], [6.07, 2.625, 2.614], [7.851, 0.204, 0.962], [6.708, 7.833, 0.468], [6.132, 9.706, 6.889], [4.775, 10.724, 2.072], [4.554, 4.463, 4.299], [5.365, 7.519, 3.03], [9.504, 7.325, 5.158], [3.427, 9.335, 7.743], [0.998, 8.589, 9.108]]}}, "run_times": ["melt and quench on the learned potential PET-MAD-S 1.6 (with VASP's single points, to correct its pressure), 6 runs (96 to 99 atoms): 3,206 to 4,457 s each on 16 vCPUs (AMD EPYC).", "r²SCAN+rVV10 relaxation in VASP, 6 runs (96 to 99 atoms): 885 to 13,657 s each on 16 vCPUs (AMD EPYC, Intel Xeon).", "r²SCAN response to a field in VASP, 4 runs (96 to 99 atoms): 1,499 to 13,498 s each on 16 vCPUs (AMD EPYC, Intel Xeon).", "r²SCAN+rVV10 force constants in VASP, 4 runs (96 to 99 atoms): 1,427 to 7,186 s each on 16 vCPUs (AMD EPYC).", "r²SCAN+rVV10 elastic constants in VASP, 6 runs (96 to 99 atoms): 2,019 to 15,128 s each on 16 vCPUs (AMD EPYC, Intel Xeon).", "HSE06 levels in VASP, 4 runs (96 to 99 atoms): 226 to 333 s each on 16 vCPUs (AMD EPYC, Intel Xeon).", "r²SCAN optical spectrum in VASP, 4 runs (96 to 99 atoms): 1,413 to 1,769 s each on 16 vCPUs (AMD EPYC, Intel Xeon)."]}